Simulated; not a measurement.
{"formula": "V5S8", "space_group": "C2/m", "property": "magnetic ground state among collinear orders", "method": {"name": "r²SCAN", "program": "dft", "known_error": "On insulators without a U in our tests, it told rightly whether a magnet has a net moment or is an antiferromagnet in 124 of 135, missed measured ordered moments by 0.4 μB on average, and gave an order to 9 of 22 that really have none."}, "notes": ["The moments are spins alone, and a site's is that within a sphere whose radius is about 0.4 of its atom's shortest bond.", "A label such as V1 counts that element's sites, in the structure's order."], "caution": "Some of these results are doubtful; see the notes after them.", "values": {"magnetic_order": "antiferromagnetic", "kind_of_order_is_decided_in_this_method": true, "net_moment_μB_per_formula_unit": 0.0, "site_moments_μB": {"V1": [1.77, -1.77], "V2": [1.44, -1.44], "V3": [1.44, -1.44], "S1": [0.04, -0.04], "S2": [0.09, -0.09], "S3": [0.08, -0.08, 0.04, -0.04]}, "list_of_orders": [{"order": "parallel spins", "energy_meV_per_magnetic_atom": 0}, {"order": "the ground state's order (spins opposed in none of the V1–V3 pairs at 3.00 Å and half of the V3–V3 pairs at 3.51 Å)", "energy_meV_per_magnetic_atom": 12.2}, {"order": "spins opposed in half of the V1–V3 pairs at 3.00 Å and none of the V3–V3 pairs at 3.51 Å", "energy_meV_per_magnetic_atom": 17.4}, {"order": "spins opposed in all of the V1–V3 pairs at 3.00 Å and half of the V3–V3 pairs at 3.51 Å", "energy_meV_per_magnetic_atom": 44}]}, "structure": {"cell": {"a": 11.388, "b": 6.846, "c": 8.058, "beta": 134.02}, "sites": [["V", "2a", 0, 0, 0], ["V", "4h", 0, 0.2804, 0.5], ["V", "4i", 0.2778, 0, 0.0352], ["S", "4i", 0.0141, 0, 0.3186], ["S", "4i", 0.4435, 0, 0.6577], ["S", "8j", 0.21, 0.2457, 0.1675]], "relaxed_in": "r²SCAN", "starting_structure": "a calculated one from the Materials Project"}, "measured": ["The measured magnetic order is antiferromagnetic, in an up-up-down-down pattern, at 2 K, by SQUID magnetometry, on a single crystal (Niu et al., arXiv:1809.04213, 2018).", "A real order can be non-collinear, or repeat over a longer distance than any of the few arrangements that are calculated."], "ground_state": {"method": "r²SCAN", "program": "dft", "energy_above_hull_meV_per_atom": 0}, "notes_on_the_results": {"notes": ["By their coarse meshes of k-points, the list's energies can be several meV off.", "Only estimates put some other structures of this formula higher, so one may still be lower. They rest partly on a stored DFT result in the DFT code's r²SCAN+rVV10, shifted by a fit to the scale of the DFT code's r²SCAN, and partly on a structure that a learned potential relaxed, and DFT didn't.", "Spins are parallel out to 3.09 Å, and opposed in half of the V3–V3 pairs at 3.46 Å and in half of the V2–V3 pairs at 3.65 Å. The spins form (1 1 −1) layers 1.2 to 2.8 Å apart, three up and three down.", "This is the lowest state found from 22 collinear starts. The list's distances and energies, per V, are from rougher runs with fewer k-points, on the structure relaxed from parallel spins. With the two compared states relaxed and with the full k-points, this state lies 2.5 meV per V below parallel spins. The list leaves out further states, from +25 up.", "In its magnetic order, a distortion strains the crystal by up to 0.9% and shifts atoms by up to 0.07 Å, which is averaged out in the structure that is given. Before that averaging, V3 has 6 S at 2.30 to 2.48 Å.", "Calculated moments can open a gap as narrow as this crystal's in one that is really a metal, as r²SCAN's do in TaSe₂, though a real gap may also be wider."]}}